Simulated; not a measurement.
{"formula": "K2CeInCl8", "space_group": "P2/m", "property": "refractive index and optical absorption", "method": {"name": "r²SCAN+U by independent particles, moved to HSE06's gap, without excitons, local fields, phonons or spin–orbit coupling", "program": "dft", "known_error": "We have no test on magnets, and in our tests on 54 other crystals with direct gaps over 1.2 eV, it missed the refractive index measured below the gap by 3% on average."}, "notes": ["In a magnet one shift for all transitions is crude, and those within an ion's own shell, which colour many such crystals, are missing. r²SCAN+U misplaces the f levels of Ce, so the transitions from or to them are unreliable.", "Spin–orbit coupling, which is left out, splits a partly filled f shell, and may change the gap and this spectrum markedly.", "The onsets share the error of HSE06's gap. We have no test on such magnets, and in our tests on 44 magnetic insulators of 3d metals HSE06 missed the measured gap by 0.7 eV on average.", "Coordinates of k are in the reciprocal axes of the conventional cell.", "The remaining notes are on the crystal's structure and ground state.", "In our tests on UO₂, CeO₂ and CeF₃, the gap in r²SCAN+U was about 1 to 3 eV too narrow (against the measured gaps in Chen and Kaltsoyannis, J. Phys. Chem. C 126, 11426, 2022; Lukens et al., Chemical Science, 2023; and Itoh et al., Journal of Luminescence, 2009).", "r²SCAN+U can choose the wrong magnetic order, or give one to a crystal that really has none."], "caution": "The crystal's structure or ground state is in some doubt; see the notes after the results.", "values": {"refractive_index_at_long_wavelengths": 1.62, "electronic_permittivity": 2.63, "refractive_index_at_589_nm": 1.64, "refractive_index_at_589_nm_by_polarisation": {"at 35° from a": 1.6, "along b": 1.65, "at 37° from c": 1.67}, "birefringence_at_long_wavelengths": 0.064, "birefringence_at_589_nm": 0.069, "abbe_number": 45, "onset_of_direct_absorption_at_1_per_μm_eV": 5.56, "onset_above_band_gap_eV": 1.81, "onset_of_direct_absorption_at_10_per_μm_eV": 6.4, "direct_absorption_at_589_nm_per_μm": 0, "efficiency_of_an_ideal_solar_cell_0.5_μm_thick_by_direct_absorption_percent": 0.0}, "structure": {"cell": {"a": 6.761, "b": 8.358, "c": 6.78, "beta": 92.7}, "sites": [["K", "2i", 0, 0.2618, 0], ["Ce", "1g", 0.5, 0, 0.5], ["In", "1h", 0.5, 0.5, 0.5], ["Cl", "2m", 0.2675, 0, 0.1659], ["Cl", "2n", 0.2997, 0.5, 0.1928], ["Cl", "4o", 0.2825, 0.268, 0.6336]], "relaxed_in": "r²SCAN+U (U = 1 eV on Ce)", "starting_structure": "a calculated one from the Alexandria database"}, "ground_state": {"method": "r²SCAN+U", "program": "dft", "energy_above_hull_meV_per_atom": 68, "magnetic_order": "ferromagnetic", "kind_of_order_is_decided_in_this_method": false}, "notes_on_the_results": {"notes": ["Every transition is moved up by 1.69 eV, which makes the least direct gap 3.75 eV, as in HSE06. That is also its band gap.", "The transition across r²SCAN+U's least direct gap, at the zone-boundary point k = (0, 0.5, 0), is forbidden or nearly so: its Kane energy 2|p|²/m is under 0.01 eV. No transition at that point up to 3.0 eV higher has a mean Kane energy of 1 eV.", "Direct absorption that is under 1 per μm, but can still matter in a thick piece, begins at the least direct gap of 3.75 eV.", "Some polarisation reaches 1 per μm at 5.30 eV, and at 5.67 eV all of them do, a spread of 0.38 eV. The first polarisation lies at 33° from c and the last along b, 90° apart. In between, the strongest absorption falls back to 0.95 per μm, at 5.46 eV.", "Up to 11 eV, the mean ε₂, smoothed by 0.1 eV, has peaks of 0.84 at 6.7 eV, 3.7 at 8.2 eV, 3.5 at 9.8 eV and 3.8 at 10.6 eV.", "The remaining notes are on the crystal's structure and ground state.", "The magnetic order is undecided, since the lowest states are too close to rank with confidence."]}, "run_times": {"this_property": ["HSE06 single point with band energies (12 atoms, 3×3×3 k-mesh, bands at 7 k-points, spin-polarised): 3.8 min on 16 vCPUs (Intel Xeon).", "r²SCAN+U single point with independent-particle optics, 2 runs (12 atoms, 96 k-points, spin-polarised): 46 s (1 k-point for the optics, 36 empty bands) and 12 min (79 empty bands, k·p interpolation between the k-points) on 16 vCPUs.", "Together these used 4.4 vCPU-hours."]}}